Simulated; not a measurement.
{"formula": "Ti3Fe2Co", "space_group": "P-3m1", "property": "magnetic moments under pressure", "method": {"name": "r²SCAN, from cells of slightly less and more volume with the shape and atoms relaxed, at 0 K", "program": "dft", "known_error": "In our tests of r²SCAN on three strongly magnetic metals, the net moment's fall with pressure was within 12% of the measured one in two of them, but three times too small in YFe₂, and in 29 crystals whose d ln m/d ln V was 1 or more, another meta-GGA found no magnetic order in half, and typically differed by a factor of two in the rest."}, "notes": ["The remaining notes are on the crystal's structure and ground state.", "r²SCAN puts the magnetic metals Cr, Fe and Co too low in energy beside many of their compounds, so one that has been made can seem unstable, most of all where that element is among its competing phases.", "r²SCAN can give a metal moments that are too large, or that the real one lacks, and can choose the wrong order."], "structure": {"cell": {"a": 4.205, "c": 10.304}, "sites": [["Ti", "2c", 0, 0, 0.2478], ["Ti", "2d", "1/3", "2/3", 0.0818], ["Ti", "2d", "1/3", "2/3", 0.5837], ["Fe", "1a", 0, 0, 0], ["Fe", "1b", 0, 0, 0.5], ["Fe", "2d", "1/3", "2/3", 0.8326], ["Co", "2d", "1/3", "2/3", 0.3329]], "relaxed_in": "r²SCAN", "starting_structure": "a calculated one from the Alexandria database"}, "values": {"log_moment_slope_with_log_volume": 4.66, "hydrostatic_bulk_modulus_GPa": 141}, "ground_state": {"method": "r²SCAN", "program": "dft", "energy_above_hull_meV_per_atom": 4, "magnetic_order": "ferrimagnetic"}, "notes_on_the_results": {"notes": ["With 2% less and more volume (steps of 0.02 in ln V), and the shape and atoms relaxed, in the same magnetic order, the pressure changes by +2.99 and −2.66 GPa, which is a bulk modulus of 141 GPa. Each 1% of volume changes a by 0.33% and c by 0.34%.", "The integral of the spin density's size, which is 1.11 μB per atom, changes by −9.32% when squeezed and by +9.33% when stretched, so d ln m/d ln V is 4.66. The net moment changes by −0.021 and +0.020 μB per formula unit."]}, "run_times": {"this_property": ["r²SCAN relaxation in a fixed cell, 5 runs (12 atoms, 576 k-points, spin-polarised): from 32 s (2 steps) to 57 s (3 steps) on 16 vCPUs (Intel Xeon), summing to 3.8 min."]}}